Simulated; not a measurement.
{"formula": "Ba2Pt6SiB", "space_group": "R-3m", "property": "electric field gradients and quadrupole couplings", "method": {"name": "r²SCAN", "program": "dft", "known_error": "These runs use's own PAW data, which differ from the ground state's."}, "notes": ["The gradients are for atoms at rest. Vzz is the tensor's principal value of largest size. A coupling is the size of eQVzz/h, for the isotope's tabulated quadrupole moment Q (Stone, IAEA, INDC(NDS)-0833, 2021).", "Spin–orbit coupling is left out, which can move the gradients at and beside Pt. In our tests it moved some heavy elements' by next to nothing, and Bi's in Bi₂Se₃ by over half.", "We haven't compared a gradient at Pt with measurement, so the known error doesn't cover it."], "caution": "Some of these results are doubtful; see the notes after them.", "structure": {"cell": {"a": 6.147, "c": 17.504}, "sites": [["Ba", "6c", 0, 0, 0.2866], ["Pt", "18h", 0.1482, 0.8518, 0.1105], ["Si", "3a", 0, 0, 0], ["B", "3b", 0, 0, 0.5]], "relaxed_in": "r²SCAN", "starting_structure": "a calculated one from the Alexandria database"}, "values": {"sites": {"Ba": {"Vzz_1e21_V_per_m2": -4.63, "asymmetry": 0.0, "isotope": "137Ba", "quadrupole_coupling_size_MHz": 26.4, "highest_NQR_line_MHz": 13.2}, "Pt": {"Vzz_1e21_V_per_m2": -23.4, "asymmetry": 0.26, "Vzz_axis": "towards a neighbouring B"}, "Si": {"Vzz_1e21_V_per_m2": -4.51, "asymmetry": 0.0}, "B": {"Vzz_1e21_V_per_m2": 0.37, "asymmetry": 0.0, "isotope": "11B", "quadrupole_coupling_size_MHz": 0.363, "highest_NQR_line_MHz": 0.182}}}, "ground_state": {"method": "r²SCAN", "program": "dft", "energy_above_hull_meV_per_atom": 46, "magnetic_order": "none"}, "notes_on_the_results": {"notes": ["By Löwdin's projections in the DFT code, Pt's d orbitals hold 8.99 electrons, and dxy + dx²−y² − (dxz + dyz)/2 − dz² is +0.29, with z along the axis of Vzz. These counts move charge from anions to cations, so they compare only between sites with like neighbours, and to about 0.03 electron. A positive imbalance makes Vzz more positive, but uneven p orbitals, which aren't counted, often outweigh it.", "The gradient at Pt is what is left of large parts that cancel.", "At Ba, Si and B, a coarser mesh of k-points may change the gradient by up to a quarter, or by 0.04 × 10²¹ V/m² where it is small."]}, "run_times": {"this_property": ["r²SCAN single point with electric field gradients (10 atoms, 2,646 k-points): 1.8 min on 4 vCPUs (Intel Xeon).", "r²SCAN single point with electric field gradients on a coarser k-mesh as a check (10 atoms, 11×11×11 k-mesh): 2.2 min on 4 vCPUs (Intel Xeon).", "r²SCAN single point (10 atoms, 448 k-points): 26 s on 4 vCPUs (AMD EPYC).", "Together these used 18 vCPU-minutes."]}}